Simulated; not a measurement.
{"formula": "ZnGa2O4", "space_group": "Fd-3m", "property": "the elastic constants, and the bulk, shear and Young's moduli", "method": {"name": "small strains, starting from the crystal as relaxed in vdW-DF-cx", "program": "VASP 6.6.1", "run_in": "vdW-DF-cx", "as_run": ["VASP strained the relaxed crystal, in vdW-DF-cx."], "in_general": "The cell is strained slightly along each independent direction, its atoms are relaxed, and the elastic constants are read from the stresses, in the ground state's own method and magnetic order. The moduli are Hill's means for a dense polycrystal at 0 K. They say how a perfect crystal gives at first, and nothing of when it yields or breaks. Our DFT code, VASP or ABINIT gives the forces and stresses, and our own scripts fit the constants to them. Outside our DFT code they also relax the atoms, and they correct VASP's stress for its cutoff."}, "notes": ["VASP strained the relaxed crystal, in vdW-DF-cx."], "structure": {"origin_choice": 2, "cell": {"a": 8.366}, "sites": [["Zn", "8a", 0.125, 0.125, 0.125], ["Ga", "16d", 0.5, 0.5, 0.5], ["O", "32e", 0.2613, 0.2613, 0.2613]], "relaxed_in": "vdW-DF-cx", "starting_structure": "a calculated one from the Materials Project"}, "values": {"bulk_modulus_in_GPa": 183, "shear_modulus_in_GPa": 80, "Young's_modulus_in_GPa": 209}, "notes_on_the_results": {"notes": ["Elastic constants in GPa (atoms relaxed under strains of about 1%): C₁₁ = 249, C₁₂ = 149, C₄₄ = 109.", "A polycrystal, by Hill's mean: bulk modulus 183 GPa, shear modulus 79.9 GPa, Young's modulus 209 GPa, Poisson's ratio 0.31."]}, "run_times": {"this_calculation": ["The learned potential PET-OMat, finite-difference Hessian to precondition DFT's relaxation, 2 runs (14 atoms): 9 to 10 s each on 4 vCPUs (AMD EPYC).", "VASP, vdW-DF-cx relaxation in a fixed cell for the elastic constants, 2 runs (14 atoms, 5×5×5 k-mesh, 3 steps): 2.1 to 4.3 min each on 16 vCPUs.", "Together these used 1.7 vCPU-hours."]}}